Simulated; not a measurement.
{"formula": "B6P", "space_group": "R-3m", "property": "band gap", "method": {"name": "HSE06, without phonons or spin–orbit coupling, but for the values that name the coupling", "program": "dft", "known_error": "In our tests on 150 semiconductors to which it gave 1 to 4 eV, HSE06 missed the measured gap by 0.3 eV on average, and was up to about 1 eV too narrow in ionic ones."}, "notes": ["Coordinates of k are in the reciprocal axes of the conventional cell."], "values": {"band_gap_eV": 3.22, "gap_type": "indirect", "valence_top_at": "zone-boundary point k = (0, 0, 1.5)", "conduction_bottom_at": "zone-boundary point k = (0.5, 0, 0.5)", "least_direct_gap_eV": 3.48, "least_direct_gap_at": "zone-boundary point k = (0.5, 0, 0.5)", "band_gap_with_spin_orbit_eV": 3.22}, "measured": ["The measured band gap is 3.35 eV, at an unstated temperature, taken here to be of the form with space group R-3m (quoted by Frye et al., Journal of Vacuum Science & Technology A, 2015).", "A measured gap includes the effects of vibrations and of spin–orbit coupling, which usually narrow it, and an optical one is lower again by the exciton's binding. Where the gap is indirect, a value that isn't said to be direct or indirect may be the lowest direct gap.", "Measured: band gap 3.3 eV (boron carbide type, 300 K, indirect, E perpendicular to c, optical absorption).", "Measured: band gap 3.3 eV (300 K, indirect).", "Measured: band gap 3.4 eV (rhombohedral, 298 K, indirect)."], "structure": {"cell": {"a": 5.98, "c": 11.829}, "sites": [["B", "18h", 0.1046, 0.8954, 0.3826], ["B", "18h", 0.1555, 0.8445, 0.5284], ["P", "6c", 0, 0, 0.0948]], "relaxed_in": "r²SCAN", "starting_structure": "a calculated one from the Materials Project"}, "ground_state": {"method": "r²SCAN", "program": "dft", "energy_above_hull_meV_per_atom": 0, "band_gap_eV": 2.67, "magnetic_order": "none"}, "notes_on_the_results": {"notes": ["Spin–orbit coupling doesn't change the gap in r²SCAN on this structure, and so is taken not to change HSE06's."]}, "run_times": {"this_property": ["HSE06 single point with band energies (14 atoms, 80 k-points, bands at 4 k-points): 18 s on 16 vCPUs (AMD EPYC).", "r²SCAN+SOC single point with band energies (14 atoms, 80 k-points, with a search for the band edges): 29 s on 16 vCPUs (Intel Xeon).", "Together these used 13 vCPU-minutes.", "Of these, the runs added for a study of the band edges with spin–orbit coupling used 7.7 vCPU-minutes."]}}